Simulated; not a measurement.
{"formula": "KCoIrSe3", "space_group": "P2_1/m", "property": "altermagnetism and spin splitting", "method": {"name": "r²SCAN", "program": "dft", "known_error": "Its classing of a given order agreed with a second analysis for all 137 antiferromagnets in our tests, so it is as sure as the calculated order and structure."}, "notes": ["These values belong to the calculated collinear order, which may well not be the real one, and another order would have others.", "In the calculated order, spins are opposed in half of the Co–Co pairs at 2.69 Å and in all at 3.80 Å. The real crystal's pattern can be another.", "The values leave out spin–orbit coupling.", "The remaining notes are on the crystal's structure and ground state.", "r²SCAN's large moments can open a gap in a chalcogenide or pnictide of Fe, Co or Ni that is really a metal, as FeSe is, though a real gap may also be over twice as wide.", "r²SCAN can choose the wrong magnetic order, or give one to a crystal that really has none."], "caution": "The crystal's structure or ground state is in some doubt; see the notes after the results.", "values": {"is_altermagnet": false, "largest_spin_moment_within_a_sphere_μB": 2.15}, "structure": {"cell": {"a": 8.296, "b": 3.796, "c": 9.549, "beta": 113.92}, "sites": [["K", "2e", 0.2381, 0.25, 0.2626], ["Co", "2e", 0.0843, 0.25, 0.6037], ["Ir", "2e", 0.6769, 0.25, 0.1557], ["Se", "2e", 0.124, 0.25, 0.8623], ["Se", "2e", 0.5306, 0.25, 0.8713], ["Se", "2e", 0.7664, 0.25, 0.4476]], "relaxed_in": "r²SCAN", "starting_structure": "a calculated one from the Alexandria database"}, "ground_state": {"method": "r²SCAN", "program": "dft", "energy_above_hull_meV_per_atom": 27, "magnetic_order": "antiferromagnetic"}, "notes_on_the_results": {"notes": ["It isn't an altermagnet, since a translation takes one spin's atoms to the other's, which makes the two spins' bands the same at every k-point. None of the orders that were searched is one.", "The remaining notes are on the crystal's structure and ground state.", "In its magnetic order, a distortion strains the crystal by up to 0.6% and shifts atoms by up to 0.08 Å, which is averaged out in the structure that is given."]}}